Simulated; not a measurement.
{"formula": "SiC", "space_group": "P3m1", "property": "elastic stiffness", "method": {"name": "r²SCAN, from the stresses under strains of about 1% with the atoms relaxed, at 0 K", "program": "our DFT code", "known_error": "In our tests of r²SCAN on semiconductors and insulators without moments, the bulk modulus was typically 6% from the measured one (167 crystals), and the shear modulus 4%, mostly too high (57)."}, "notes": ["The constants are the independent ones, in Voigt's notation, with x along a and y in the plane of a and b.", "The first three moduli are a polycrystal's, as Hill's means of Reuss's and Voigt's bounds, and they give the sound speeds and the Debye temperature. The hydrostatic bulk modulus is a single crystal's, in the limit of zero pressure. The minimum conductivity is Cahill's estimate of what vibrations alone would carry in the same solid fully disordered, at high temperature, and isn't the crystal's.", "An elastically stable crystal can still have unstable vibrations.", "The remaining notes are on the crystal's structure and ground state.", "The gap in r²SCAN is typically 20 to 30% too narrow, by our tests."], "caution": "The crystal's structure or ground state is in some doubt; see the notes after the results.", "values": {"bulk_modulus_GPa": 228, "shear_modulus_GPa": 202, "young_modulus_GPa": 468, "poisson_ratio": 0.16, "elastically_stable": true, "elastic_constants_GPa": {"C11": 525, "C12": 110, "C13": 51.2, "C33": 575, "C44": 173, "C14": -0.1}, "density_g_per_cm3": 3.22, "hydrostatic_bulk_modulus_GPa": 228, "bulk_modulus_bounds_GPa": [228, 228], "shear_modulus_bounds_GPa": [200, 205], "universal_anisotropy_index": 0.12, "bulk_over_shear_modulus": 1.12, "young_moduli_along_x_y_z_GPa": [499, 499, 567], "linear_compressibilities_along_x_y_z_per_TPa": [1.46, 1.46, 1.48], "longitudinal_sound_speed_km_per_s": 12.4, "transverse_sound_speed_km_per_s": 7.93, "mean_sound_speed_km_per_s": 8.71, "debye_temperature_K": 1191, "minimum_lattice_thermal_conductivity_W_per_m_K": 3.3}, "measured": ["Measured on SiC (phase not stated): Debye temperature 1200 K (298 K).", "Measured on SiC (phase not stated): Debye temperature 1150 K (300 K).", "Measured on SiC (3C, F-43m): Debye temperature 1200 K (300 K).", "Measured on SiC (phase not stated): Poisson's ratio 0.19 (298 K).", "Measured on SiC (α, wurtzite, P63mc): Poisson's ratio 0.16.", "Measured on SiC (phase not stated): Poisson's ratio 0.19 (bulk value).", "Measured on SiC (phase not stated): Young's modulus 480 GPa (fibre).", "Measured on SiC (hexagonal, P63mc): Young's modulus 400 GPa (single crystal, whisker).", "Measured on SiC (phase not stated): bulk modulus 213 GPa (ceramic of density 3.12 g/cm3).", "Measured on SiC (phase not stated): bulk modulus 224 GPa.", "Measured on SiC (cubic, F-43m): bulk modulus 225 GPa.", "Measured on SiC (6H, 15R and 3C mixture): density 3.22 g/cm³ (ceramic, hot-pressed, mixed polytypes).", "Measured on SiC (hexagonal, P63mc): density 3.21 g/cm³ (293 K).", "Measured on SiC (α, P63mc): density 3.15 g/cm³ (single crystal, whisker).", "Measured on SiC (phase not stated): longitudinal speed of sound 13.06 km/s (approximate).", "Measured on SiC (phase not stated): longitudinal speed of sound 12021 m/s (ceramic, direct sintered, density 3.147 g/cm3, ultrasonic).", "Measured on SiC (α, P63mc): shear modulus 191 GPa (ceramic, extrapolated to zero porosity).", "Measured on SiC (phase not stated): shear modulus 168 GPa (298 K).", "Measured on SiC (α, P63mc): shear modulus 197 GPa.", "Measured on SiC (phase not stated): transverse speed of sound 7.64 km/s (ceramic, density 3.1 g/cm3, acoustic microscopy pulse echo).", "Measured on SiC (phase not stated): transverse speed of sound 7.8 km/s (ceramic, armour-grade tile, density 3.154 g/cm3, ultrasonic).", "Measured on SiC (phase not stated): transverse speed of sound 7.6 km/s (macroscopically isotropic)."], "structure": {"cell": {"a": 3.078, "c": 45.335}, "sites": [["Si", "1a", 0, 0, 0], ["Si", "1a", 0, 0, 0.1111], ["Si", "1a", 0, 0, 0.2223], ["Si", "1a", 0, 0, 0.3334], ["Si", "1a", 0, 0, 0.4445], ["Si", "1a", 0, 0, 0.5556], ["Si", "1a", 0, 0, 0.6668], ["Si", "1a", 0, 0, 0.7779], ["Si", "1b", "1/3", "2/3", 0.0556], ["Si", "1b", "1/3", "2/3", 0.2778], ["Si", "1b", "1/3", "2/3", 0.5001], ["Si", "1b", "1/3", "2/3", 0.7224], ["Si", "1b", "1/3", "2/3", 0.889], ["Si", "1c", "2/3", "1/3", 0.1667], ["Si", "1c", "2/3", "1/3", 0.389], ["Si", "1c", "2/3", "1/3", 0.6112], ["Si", "1c", "2/3", "1/3", 0.8334], ["Si", "1c", "2/3", "1/3", 0.9445], ["C", "1a", 0, 0, 0.0417], ["C", "1a", 0, 0, 0.1528], ["C", "1a", 0, 0, 0.2639], ["C", "1a", 0, 0, 0.375], ["C", "1a", 0, 0, 0.4862], ["C", "1a", 0, 0, 0.5973], ["C", "1a", 0, 0, 0.7084], ["C", "1a", 0, 0, 0.8196], ["C", "1b", "1/3", "2/3", 0.0974], ["C", "1b", "1/3", "2/3", 0.3196], ["C", "1b", "1/3", "2/3", 0.5419], ["C", "1b", "1/3", "2/3", 0.7641], ["C", "1b", "1/3", "2/3", 0.9308], ["C", "1c", "2/3", "1/3", 0.2085], ["C", "1c", "2/3", "1/3", 0.4308], ["C", "1c", "2/3", "1/3", 0.653], ["C", "1c", "2/3", "1/3", 0.8751], ["C", "1c", "2/3", "1/3", 0.9862]], "relaxed_in": "r²SCAN", "starting_structure": "a calculated one from the Materials Project"}, "ground_state": {"method": "r²SCAN", "program": "our DFT code", "energy_above_hull_meV_per_atom": 0, "magnetic_order": "none"}, "notes_on_the_results": {"notes": ["The remaining notes are on the crystal's structure and ground state.", "Another structure of this formula is level with the crystal within the error of its estimate. The estimate rests on a stored DFT result in VASP's r²SCAN, shifted by a fit to the scale of our DFT code's r²SCAN. Only the shift depends on a structure that a learned potential relaxed."]}, "run_times": {"this_property": ["Our DFT code, r²SCAN relaxation in a fixed cell for the elastic constants, 5 runs (36 atoms, 100 k-points): from 11 s (2 steps) to 47 s (4 steps) on 16 vCPUs (AMD EPYC), summing to 2.8 min."]}}